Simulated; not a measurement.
{"formula": "ZnO", "space_group": "P6_3mc", "property": "the gap in a hybrid whose exact exchange follows the crystal's screening at every distance", "method": {"name": "a range-separated dielectric-dependent hybrid, starting from the crystal as relaxed in r²SCAN", "program": "dft", "run_in": "DD-RSH-CAM with spin–orbit coupling", "in_general": "DD-RSH-CAM (Chen et al., 2018, Phys. Rev. Materials 2, 073803) has full exact exchange at short range, and at long range a share 1/ε∞, by r²SCAN. Elements beyond Ni bring spin–orbit coupling, except beside some lanthanides. Zero-point motion is omitted. On 37 semiconductors without O or Cu, at measured cells, its mean error was 0.16 eV, and plain HSE06's 0.22. Many oxides' gaps are 0.5 to 1 eV too wide. The DFT code gives the permittivity, the screening and the levels. Our own scripts fit the range, and find the band edges, taking levels between the k-mesh's points from a like hybrid of shorter range."}, "notes": ["The DFT code calculated the crystal as relaxed in r²SCAN, with no atom moved, and made its orbitals self-consistent in the dielectric-dependent hybrid DD-RSH-CAM. Here its share of exact exchange falls from 100% at short range to 22.9% at long range, and the rest is PBE's. The share is half way down when two electrons are 0.34 Å apart."], "values": {"band_gap_by_DD-RSH-CAM_in_eV": 3.92, "excess_of_the_least_direct_gap_over_the_band_gap_by_DD-RSH-CAM_in_eV": 0, "electronic_permittivity_by_r²SCAN": 4.37, "inverse_range_of_the_screening_in_Å⁻¹": 1.39}, "structure": {"cell": {"a": 3.236, "c": 5.21}, "sites": [["Zn", "2b", "1/3", "2/3", 0], ["O", "2b", "1/3", "2/3", 0.3798]], "relaxed_in": "r²SCAN", "starting_structure": "a measured one from the Crystallography Open Database"}, "notes_on_the_results": {"notes": ["The share at long range is the inverse of the electronic permittivity, which by perturbation theory in r²SCAN is 4.37, the mean of the principal values 4.35, 4.35 and 4.41.", "The inverse range, μ = 1.39 Å⁻¹, is fitted to the screening, as calculated at 196 wavevectors in the random-phase approximation on r²SCAN's bands.", "Band gap in DD-RSH-CAM, with spin–orbit coupling: 3.92 eV, direct, at Γ. Without the coupling the band gap is the same."]}, "run_times": {"this_calculation": ["r²SCAN DFPT permittivity and Born charges with their ground state (4 atoms, 600 k-points, 1,568-point k-mesh for the field's response in a reduced basis): 1.7 min on 4 vCPUs (Intel Xeon).", "RPA@r²SCAN dielectric matrix at one q-point with its ground state (4 atoms, 18 k-points, 424 empty bands, 150 eV screening cutoff): 6 s on 4 vCPUs (Intel Xeon).", "DD-RSH-CAM single point (4 atoms, 405 k-points): 10 s on 16 vCPUs (Intel Xeon).", "DD-RSH-CAM's screened stand-in single point with band energies (4 atoms, 405 k-points, bands at 1 k-point): 27 s on 16 vCPUs (Intel Xeon 6975P-C).", "r²SCAN+SOC single point with band energies (4 atoms, 144 k-points, with a search for the band edges over many further k-points): 26 s on 4 vCPUs (Intel Xeon).", "DD-RSH-CAM+SOC single point (4 atoms, 405 k-points): 2.3 min on 16 vCPUs (Intel Xeon).", "Together these used 56 vCPU-minutes."]}}